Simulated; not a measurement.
{"formula": "Co3Ga3Ge", "space_group": "R-3m", "property": "optical response and colour of a metal", "method": {"name": "r²SCAN", "program": "dft", "known_error": "In our tests on 21 metals, its reflectance near 633 nm missed the measured one by 4 percentage points in the median, but by 19 to 28 in copper, TiN and AuAl₂, and in an earlier test by 38 in VN."}, "notes": ["The spectrum is that of independent particles, without local fields or spin–orbit coupling. The free electrons' damping isn't calculated, but taken as 0.1 eV. The transitions between bands are smeared by 0.1 eV, and their lifetimes, which would smooth peaks and dips, are left out.", "A reflectance is a flat surface's at normal incidence, and the colour is that of its mirror reflection in daylight. They and ε are means over polarisations. The film is free-standing and has that mean ε, and the sunlight is AM1.5G. The sphere is far smaller than the wavelength, and a value for a range is a mean over photon energy.", "These are the figures of the magnetic order that is given, and can change much with that order. The plasma energy and colour can be far off if the moments are false.", "The lowest plasmon is taken as the first energy at which ε₁ rises through zero with an ε₂ under 2, or under 5 if that zero is sharp. The strongest peak of energy loss can lie far higher. Over 8 eV ε₁ often grazes zero, so the plasmon can be many eV wide, and another zero could have counted. Its energy hasn't been tested against measurement.", "The remaining notes are on the crystal's structure and ground state.", "r²SCAN puts the magnetic metals Cr, Fe and Co too low in energy beside many of their compounds, so one that has been made can seem unstable, most of all where that element is among its competing phases.", "r²SCAN can give a metal moments that are too large, or that the real one lacks, and can choose the wrong order."], "structure": {"cell": {"a": 7.966, "c": 4.949}, "sites": [["Co", "9d", 0.5, 0, 0.5], ["Ga", "9e", 0.5, 0, 0], ["Ge", "3a", 0, 0, 0]], "relaxed_in": "r²SCAN", "starting_structure": "a calculated one from the Alexandria database"}, "values": {"unscreened_plasma_energy_of_free_electrons_eV": 5.43, "polarisation_of_plasmon_and_onset": "none, as they are those of the mean ε", "lowest_plasmon_eV": 18.43, "interband_onset_eV": null, "reflectance_percent": {"450 nm": 32, "550 nm": 47, "633 nm": 53, "650 nm": 53}, "permittivity_at_633_nm": {"ε1": -3.0, "ε2": 14}, "interband_ε2": {"0.5 eV": 33, "0.75 eV": 15, "1 eV": 17, "1.25 eV": 17, "1.5 eV": 18, "2 eV": 13, "3 eV": 7.1, "5 eV": 14}, "plasmonic_quality_−ε1/ε2_at_633_nm": 0.21, "colour_CIELAB": {"L*": 74, "a*": 1, "b*": 17, "C*": 17}, "sunlight_absorbed_by_an_opaque_piece_percent": 45, "daylight_through_a_10_nm_film_percent": 38, "width_of_hyperbolic_range_eV": 0.0, "absorption_of_a_small_sphere_in_water_um2_per_um3": {"400 to 700 nm": 22, "700 to 1350 nm": 7.5}, "mean_interband_ε2_from_800_to_2500_nm": 18}, "ground_state": {"method": "r²SCAN", "program": "dft", "energy_above_hull_meV_per_atom": 73, "magnetic_order": "ferromagnetic"}, "notes_on_the_results": {"notes": ["The free electrons' plasma energy is 5.43 eV (5.5 across c and 5.4 along c). The mean ε₁ first rises through zero at 2.48 eV, but with an ε₂ of 8.2 that is too damped to count as a plasmon. The lowest zero that is sharp, or has little loss, is the plasmon at 18.43 eV.", "Up to 8 eV, the mean ε₂ of the transitions between bands has a local peak of 17 at 4.5 eV. It is already over 1 at 0.3 eV, the lowest energy that is looked at, so no onset is given. A clear window, in which it stays under 1 just above the plasmon, is looked for only where the plasmon lies under 5 eV.", "Between 0.5 and 5 eV, a small sphere of it in water absorbs with its most prominent peak at 2.48 eV, where its cross-section for each volume is 28 μm² per μm³ and ε is 0.01 + 7.6i. The sphere's plasmon needs ε₁ near −3.5 and a small ε₂.", "From 1.40 eV to 1.52 eV, ε₁ is negative for one polarisation and positive for another. But to count as hyperbolic it has to be larger in size than ε₂ in both, and no such range is 0.05 eV wide. Within that stretch it comes nearest at 1.44 eV, where ε is −4.1 + 18i across c and 0.63 + 19i along c."]}, "run_times": {"this_property": ["r²SCAN single point with independent-particle optics (7 atoms, 10×10×10 k-mesh, 45 empty bands, spin-polarised): 19 min on 4 vCPUs (AMD EPYC)."]}}